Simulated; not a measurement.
{"formula": "Ba8Sn4S15", "space_group": "Pca2_1", "property": "a calculation that gave no result", "of": "relaxed structure and ground state", "method": {"name": "PBEsol", "program": "VASP 6.6.1", "in_general": "The crystal is relaxed with density functional theory in VASP, a plane-wave PAW code, using PBEsol, a GGA functional, with spin. DFT starts from a learned potential's guess (PET-MAD or PET-OMat) where that lies near the starting structure, and from the starting structure too where the guess goes far. A few collinear magnetic orders are tried wherever a moment survives, and the relaxation keeps the starting symmetry unless such an order lowers it. All this is at 0 K, for perfectly ordered crystals, without zero-point energy, spin–orbit coupling, a Hubbard U or long-range dispersion forces. VASP gives the energies, forces and stresses, and our own optimiser moves the atoms and the cell, with the stress corrected for the finite cutoff."}, "notes": ["Its times may leave out other runs that it had begun."], "structure": {"relaxed_in": null, "starting_structure": "a measured one from the Crystallography Open Database", "before_relaxation": {"space_group": "Pca2_1", "cell": {"a": 28.715, "b": 8.508, "c": 25.367}, "sites": [["Ba", "4a", 0.0126, 0.155, 0], ["Ba", "4a", 0.0182, 0.5545, 0.1428], ["Ba", "4a", 0.0201, 0.0617, 0.3128], ["Ba", "4a", 0.0239, 0.3533, 0.4631], ["Ba", "4a", 0.1069, 0.7438, 0.3759], ["Ba", "4a", 0.1172, 0.7947, 0.7213], ["Ba", "4a", 0.1237, 0.4208, 0.9069], ["Ba", "4a", 0.1281, 0.292, 0.7212], ["Ba", "4a", 0.1313, 0.9082, 0.1941], ["Ba", "4a", 0.1314, 0.9448, 0.5412], ["Ba", "4a", 0.1374, 0.394, 0.2546], ["Ba", "4a", 0.1377, 0.7536, 0.0368], ["Ba", "4a", 0.2237, 0.5648, 0.4554], ["Ba", "4a", 0.225, 0.084, 0.9904], ["Ba", "4a", 0.242, 0.4481, 0.1246], ["Ba", "4a", 0.248, 0.9487, 0.3218], ["Sn", "4a", 0.0038, 0.0591, 0.1528], ["Sn", "4a", 0.0069, 0.5638, 0.306], ["Sn", "4a", 0.1179, 0.3267, 0.0725], ["Sn", "4a", 0.122, 0.9118, 0.8902], ["Sn", "4a", 0.1266, 0.4293, 0.5622], ["Sn", "4a", 0.1437, 0.1656, 0.403], ["Sn", "4a", 0.2374, 0.4333, 0.8101], ["Sn", "4a", 0.2435, 0.9207, 0.6379], ["S", "4a", 0.019, 0.2703, 0.8754], ["S", "4a", 0.0418, 0.0651, 0.7185], ["S", "4a", 0.0433, 0.7652, 0.6038], ["S", "4a", 0.0449, 0.5318, 0.7425], ["S", "4a", 0.049, 0.8962, 0.0959], ["S", "4a", 0.0572, 0.7427, 0.8804], ["S", "4a", 0.0585, 0.493, 0.0175], ["S", "4a", 0.0601, 0.207, 0.201], ["S", "4a", 0.0618, 0.3917, 0.348], ["S", "4a", 0.0639, 0.257, 0.5784], ["S", "4a", 0.0655, 0.0273, 0.4373], ["S", "4a", 0.0646, 0.71, 0.2578], ["S", "4a", 0.1063, 0.6027, 0.4906], ["S", "4a", 0.114, 0.0793, 0.9661], ["S", "4a", 0.1334, 0.5503, 0.1401], ["S", "4a", 0.1372, 0.0476, 0.3097], ["S", "4a", 0.143, 0.0451, 0.8121], ["S", "4a", 0.154, 0.5554, 0.6393], ["S", "4a", 0.1642, 0.5537, 0.7987], ["S", "4a", 0.1698, 0.037, 0.6505], ["S", "4a", 0.1839, 0.4257, 0.015], ["S", "4a", 0.1883, 0.7699, 0.9224], ["S", "4a", 0.1893, 0.9266, 0.4327], ["S", "4a", 0.1919, 0.2851, 0.5299], ["S", "4a", 0.1932, 0.0919, 0.1142], ["S", "4a", 0.199, 0.6047, 0.3312], ["S", "4a", 0.2326, 0.2789, 0.8884], ["S", "4a", 0.235, 0.7611, 0.2101], ["S", "4a", 0.2425, 0.7746, 0.5566], ["S", "4a", 0.2443, 0.267, 0.2382]]}}, "notes_on_the_results": {"notes": ["It was stopped before it finished."]}, "run_times": {"this_calculation": ["The learned potential PET-MAD, first guess at the structure, which DFT may not use (216 atoms): 28 s on 4 vCPUs (Intel Xeon).", "VASP, PBEsol single point (216 atoms, 3 k-points, spin-polarised, light settings): 4.7 h on 32 vCPUs (AMD EPYC).", "The learned potential PET-OMat, finite-difference Hessian to precondition DFT's relaxation (216 atoms): 1.8 min on 4 vCPUs (Intel Xeon).", "VASP, PBEsol relaxation, unfinished (216 atoms, 3 k-points): 5.0 h on 32 vCPUs (AMD EPYC).", "Together these used 310 vCPU-hours."]}}